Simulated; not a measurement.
{"formula": "CaMn4O8", "space_group": "R-3m", "property": "plasma frequency and Fermi velocity", "method": {"name": "r²SCAN+U (U = 1.7 eV on Mn)", "program": "The DFT code and BoltzTraP2 26.3.1", "known_error": "In our tests on 28 metals, its plasma frequencies missed the measured ones by 13% in the median and were mostly too high, most of all in the magnets Fe and FeSn, at 1.7 and 2.6 times the measured."}, "notes": ["BoltzTraP2 interpolated the bands from 366 irreducible k-points. The sums over the Fermi surface are at 300 K, without spin–orbit coupling. The plasma frequency is Drude's, unscreened. All electrons are taken to have one mean free path λ, which isn't calculated. Correlations that make electrons heavier are left out.", "These figures depend on the U, and this method can leave a real Mott insulator metallic.", "These are the figures of the magnetic order that is given, and can change much with that order.", "The remaining notes are on the crystal's structure and ground state.", "r²SCAN+U can choose the wrong magnetic order, or give one to a crystal that really has none."], "caution": "Some of these results are doubtful; see the notes after them.", "values": {"plasma_frequency_eV": 0.61, "rms_fermi_velocity_1e5_m_per_s": 1.11, "resistivity_times_mean_free_path_1e-16_ohm_m2": 156, "lowest_plasma_frequency_eV": 0.41, "highest_plasma_frequency_eV": 0.69, "resistivity_times_mean_free_path_along_best_axis_1e-16_ohm_m2": 129, "resistivity_times_mean_free_path_along_worst_axis_1e-16_ohm_m2": 266, "spin_polarisation_of_current_percent": -28}, "structure": {"cell": {"a": 5.855, "c": 16.826}, "sites": [["Ca", "3a", 0, 0, 0], ["Mn", "3b", 0, 0, 0.5], ["Mn", "9d", 0.5, 0, 0.5], ["O", "6c", 0, 0, 0.2247], ["O", "18h", 0.1518, 0.8482, 0.1064]], "relaxed_in": "r²SCAN+U (U = 1.7 eV on Mn)", "starting_structure": "a calculated one from the Alexandria database"}, "ground_state": {"method": "r²SCAN+U", "program": "dft", "energy_above_hull_meV_per_atom": 77, "magnetic_order": "ferrimagnetic", "kind_of_order_is_decided_in_this_method": false}, "notes_on_the_results": {"notes": ["The plasma frequency is 0.69 eV in the ab plane and 0.41 along c, with a root mean square of 0.61.", "The resistivity times λ is 129 × 10⁻¹⁶ Ω m² in the ab plane and 266 along c, with a harmonic mean of 156.", "The mean plasma frequency is 0.36 eV for the majority spin and 0.49 eV for the minority spin, which add in squares. In these sums the two spins have 0.09 and 0.06 states per eV and atom, with root-mean-square velocities of 0.87 and 1.38 × 10⁵ m/s. With one relaxation time, the current's spin polarisation is 28%, in favour of the minority spin.", "In this method it has few carriers, whose number rests on a slight overlap of the bands, so these figures are only rough.", "The remaining notes are on the crystal's structure and ground state.", "Another structure of this formula, one from the Materials Project in space group P-1, lies 33 meV per atom below the crystal.", "The magnetic order is undecided, since the lowest states are too close to rank with confidence.", "The crystal comes out as a metal with its U, which suits insulators: a U favours moments, and an order of charges or orbitals that would open a gap can be missed."]}, "run_times": {"this_property": ["r²SCAN+U single point with band energies, 5 runs (13 atoms, 784 k-points, spin-polarised): from 16 s (bands at 55 k-points) to 40 s (bands at 320 k-points) on 16 vCPUs (AMD EPYC), summing to 2.5 min.", "BoltzTraP2, band interpolation and Boltzmann transport, 3 runs (13 atoms, 4 bands): from 2 s (55 irreducible k-points) to 3 s (366 irreducible k-points) on 4 vCPUs (AMD EPYC), summing to 7 s.", "Together these used 41 vCPU-minutes."]}}